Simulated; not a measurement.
{"formula": "Ce2Cu2Cd", "space_group": "C2/m", "property": "a calculation that gave no result", "of": {"calculation": "a calculation under pressure"}, "method": {"name": "a calculation under pressure, for the crystal as relaxed in r²SCAN", "program": "The DFT code for the ground state"}, "notes": ["The remaining notes are on the crystal's structure and ground state.", "r²SCAN leaves the 4f electron of trivalent Ce at the Fermi level, which can make an insulator a metal. A partly filled 4f shell has several states in r²SCAN, and a calculation can end in one that is up to 0.1 eV per atom above the lowest.", "r²SCAN can give a metal moments that are too large, or that the real one lacks, and can choose the wrong order."], "caution": "The crystal's structure or ground state is in some doubt; see the notes after the results.", "structure": {"cell": {"a": 8.616, "b": 7.47, "c": 7.546, "beta": 106.7}, "sites": [["Ce", "4i", 0.1803, 0, 0.7342], ["Ce", "4i", 0.3139, 0, 0.2653], ["Cu", "8j", 0.1015, 0.2537, 0.4066], ["Cd", "4g", 0, 0.2564, 0]], "relaxed_in": "r²SCAN", "starting_structure": "a calculated one from the Materials Project"}, "ground_state": {"method": "r²SCAN", "program": "dft", "energy_above_hull_meV_per_atom": 0, "magnetic_order": "antiferromagnetic"}, "notes_on_the_results": {"notes": ["A strained cell's calculation didn't finish.", "The remaining notes are on the crystal's structure and ground state.", "In its magnetic order, a distortion shifts atoms by up to 0.02 Å, which is averaged out in the structure that is given."]}, "run_times": {"this_calculation": ["r²SCAN relaxation in a fixed cell, with its SCF unconverged, 8 runs (20 atoms, 216 k-points, spin-polarised): 12 to 17 min each on 16 vCPUs (AMD EPYC), summing to 1.8 h.", "r²SCAN relaxation in a fixed cell, out of memory, 2 runs (20 atoms, 216 k-points, spin-polarised): 4 s each on 32 vCPUs (AMD EPYC).", "r²SCAN relaxation in a fixed cell, 5 runs (20 atoms, 216 k-points, spin-polarised): from 3.7 h (11 steps) to 4.5 h (9 steps) on 32 vCPUs, summing to 21 h.", "Together these used 697 vCPU-hours."]}}